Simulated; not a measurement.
{"formula": "YFe2", "space_group": "Fd-3m", "property": "Raman spectrum", "method": {"name": "harmonic modes at Γ, from force constants by displacements in r²SCAN", "program": "The DFT code, with our own scripts for the modes and their symmetries", "known_error": "In our tests on 8 metals, half of 23 measured Raman lines were met within 2.1%, but three were 13 to 15% off."}, "notes": ["The lines' areas aren't calculated.", "Scattering by magnons is left out.", "The k-points can move a metal's low modes far: in our tests a denser mesh raised one by half in one metal, and made a large imaginary one real in another.", "The remaining notes are on the crystal's structure and ground state.", "r²SCAN puts the magnetic metals Cr, Fe and Co too low in energy beside many of their compounds, so one that has been made can seem unstable, most of all where that element is among its competing phases.", "r²SCAN can give a metal moments that are too large, or that the real one lacks, and can choose the wrong order."], "caution": "Some of these results are doubtful; see the notes after them.", "values": {"lines_allowed_by_symmetry": 1, "strongest_line_cm-1": 181, "strongest_line_percent_of_area": null, "strongest_line_efficiency_1e-9_per_cm_per_sr": null, "total_efficiency_1e-9_per_cm_per_sr": null, "lines": [{"frequency_cm-1": 181, "symmetry": "T2g", "kinetic_energy_and_motion": "Y 100%"}], "optical_modes_by_where_symmetry_allows_them": {"Raman": "T2g", "infrared": "2T1u", "neither Raman nor infrared": "A2u + Eu + T2u"}}, "structure": {"origin_choice": 2, "cell": {"a": 7.36}, "sites": [["Y", "8a", 0.125, 0.125, 0.125], ["Fe", "16d", 0.5, 0.5, 0.5]], "relaxed_in": "r²SCAN", "starting_structure": "a calculated one from the Materials Project"}, "ground_state": {"method": "r²SCAN", "program": "dft", "energy_above_hull_meV_per_atom": 56, "magnetic_order": "ferrimagnetic"}, "notes_on_the_results": {"notes": ["In r²SCAN the crystal has no gap, so any laser would be in resonance.", "A separate calculation of its harmonic spectrum, by frozen waves, found no imaginary mode at its own wavevectors."]}, "run_times": {"this_property": ["r²SCAN finite-difference Γ-point phonons with their ground state (6 atoms, 1,024 k-points, spin-polarised): 61 s on 16 vCPUs (AMD EPYC)."]}}